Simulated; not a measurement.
{"step": "H in the S vacancy → the vacancy + H on a nearby anion, in a cell of charge +1", "site": "a vacancy of S", "place": "1.5 Å into the monolayer MoS₂ from interface 2, monolayer MoS₂ over amorphous Al₂O₃", "stack": "amorphous Al₂O₃ on monolayer MoS₂", "model": "The clean cell has 210 atoms and is 12.7 × 11.0 Å in the plane. It repeats 6 Å of monolayer MoS₂ and 13 Å of amorphous Al₂O₃, with no vacuum. The periodic stack alternates unstrained monolayer MoS₂ with amorphous Al₂O₃, whose outermost O atoms are 11 Å apart, across van der Waals gaps. The oxide's faces have 2.9 hydroxyl groups per nm². The oxide was melted and quenched alone, between flat walls, on the learned potential NEP89, and then annealed on the learned potential PET-MAD, while a restraint kept the film from polarising along the normal. This one was chosen from 8 that r²SCAN+rVV10 relaxed, by their energies, gaps, built-in fields and odd coordinations. r²SCAN+rVV10 aged it by keeping whichever of 168 local disturbances lowered it, and relaxed its atoms and its period. It is one model of many possible local structures. The disorder of so small a cell leaves a built-in field of about 0.4 V/nm in the film, in HSE06, which shifts its levels with depth.", "method": "Plane-wave PAW DFT in our DFT code, with waves that fade out about a cutoff of 510 eV and end at 561, the one k-point (¼, ¼, ¼) and 0.01 eV of Gaussian smearing. A model of springs sketched routes for this step, with its possible partners and the sides from which they meet. A learned potential followed those, and proposed 4 routes. The meta-GGA r²SCAN took a single point at each one's top, and relaxed the ends of each, with all atoms free in a fixed lattice. It ran a climbing-image nudged elastic band of five inner images on 3 of them, and the one with about the lowest top is given, with a preference for the named bonds and for low ends. The screened hybrid HSE06 then relaxed that route's ends and band again. The values in the double range-separated hybrid HISS are single points on HSE06's structures. In this stack r²SCAN has rVV10 and HSE06 has D3(BJ), and the others have no dispersion. A charge's periodic images are removed by this study's own solution of Komsa and Pasquarello's model for layered dielectrics. A band edge is the bulk's in the same functional, lined up by the potential in its layer. In the model that corrects for periodic images, the sheet has its bulk crystal's permittivities over one layer's spacing, and a further 0.6 Å of vacuum, with smoothed edges, parts it from the insulator on each side. That width was fitted to the far atoms' potentials in 58 charged states of such stacks with glasses, and in five with h-BN. Every functional's start, top and end were solved with a search for lower electronic states. This is one step at one site of one model, and another mechanism can be lower. The energies have no vibrations, tunnelling or temperature.", "known_errors": "Against 10 measured activation energies of H₂'s reaction with dangling bonds and of the H's loss, with zero-point terms, HSE06 was 0.35 eV off on average (16% of their size). That missed our marks, but beat predicting no change between like cases. The others' mean misses were: HISS 0.36 eV (17%), r²SCAN 0.39 eV (18%). At the Si and Ge of a channel, its barriers counted from H₂ in the gas were on average 0.33 eV too low (21%), and its energies to free an H atom 0.48 eV too high (18%). Some of the measured barriers count from H₂ dissolved in the oxide, which could move that first error by 0.1 eV (6%) either way. Those are all in Si, SiGe, SiC or SiO₂, and no other material's, passivant's or step's energy was checked. In 162 cases drawn at random, a wider search from another seed found a top over 0.1 eV lower in r²SCAN for 11, by up to 1.05 eV (65% of its barrier). In 124 cases, VASP's r²SCAN barrier on the same structures differed by 0.01 eV on average (0.9%).", "conventions": "The reaction energy is the end's less the start's. Each is this route's own local minimum, with the reactants or the products side by side, and their lowest form can lie well under it. Atoms keep their numbers in the clean stack, but for added ones and the site's own H, which follow those, and z runs across the layers. Each near atom is given in one periodic image, so a bond may cross the cell's edge. An IAO charge is an atom's charge in our DFT code's intrinsic atomic orbitals. This thin cell's gap is wider than the bulk's, so it can hold a carrier on atoms that it would leave in a thick layer.", "bonds_in_HSE06": {"broken": ["Mo12–H211", "Mo42–H211", "Mo48–H211"], "formed": ["O197–H211"]}, "barrier_eV": {"HSE06": 1.64, "HISS": 1.67, "r²SCAN": 1.59}, "reverse_barrier_eV": {"HSE06": 3.01, "HISS": 3.19, "r²SCAN": 2.82}, "reaction_energy_eV": {"HSE06": -1.37, "HISS": -1.52, "r²SCAN": -1.23}, "agreement_of_the_functionals": {"spread_of_the_barrier": "0.08 eV, or 5% of HSE06's barrier", "all_give_the_reaction_energy_one_sign": true}, "paths": {"HSE06": {"distance_along_it_angstrom": [0.0, 1.24, 2.37, 3.6, 4.91, 6.07, 7.23], "uncorrected_energy_eV": [0.0, 0.05, 1.1, 1.62, 0.78, -1.3, -1.37], "lengths_angstrom": {"Mo12–H211": [2.05, 2.23, 3.24, 4.37, 5.63, 6.34, 6.92], "S37–H211": [3.15, 2.98, 2.03, 1.37, 1.46, 2.55, 3.05], "Mo42–H211": [2.04, 1.97, 1.76, 2.46, 3.52, 4.44, 4.92], "Mo48–H211": [2.06, 2.05, 2.78, 3.8, 4.8, 5.76, 6.46], "O197–H211": [5.54, 5.22, 4.19, 3.01, 1.83, 0.97, 0.96]}}, "r²SCAN": {"distance_along_it_angstrom": [0.0, 0.97, 2.08, 3.06, 4.28, 5.51, 6.42], "uncorrected_energy_eV": [0.0, 0.19, 1.36, 1.57, 0.76, -1.19, -1.24], "lengths_angstrom": {"Mo12–H211": [2.05, 2.51, 3.48, 4.35, 5.53, 6.4, 6.9], "S37–H211": [3.15, 2.73, 1.77, 1.38, 1.45, 2.53, 2.95], "Mo42–H211": [2.04, 1.89, 1.81, 2.49, 3.5, 4.48, 4.88], "Mo48–H211": [2.05, 2.11, 2.95, 3.77, 4.71, 5.8, 6.4], "O197–H211": [5.47, 4.94, 3.95, 2.97, 1.86, 0.97, 0.97]}}}, "hydrogen's_vibrations_in_r²SCAN": {"moving_atoms_with_all_others_held": ["H211"], "harmonic_modes_per_cm": {"start": [778, 810, 1053], "top": ["531i", 523, 2341], "end": [385, 992, 3633]}, "zero_point_energy_to_add_eV": {"barrier": {"H": 0.014, "D": 0.01}, "reverse_barrier": {"H": -0.133, "D": -0.094}, "reaction_energy": {"H": 0.147, "D": 0.104}}}, "rates": {"about": "Estimates as (kT/h) exp(−barrier/kT), with any zero-point term above, and with no entropy or tunnelling. They are for atoms that already lie as at that end, so the supply of a reactant isn't in them. A barrier under 0.15 eV has none, nor has a path with no top between its ends, or an end that is held or that lies over a dip. The isotope ratio is from the harmonic partition functions of the modes above. An error of 0.1 eV is a factor of 18 at 125 °C, and of 6 at 400 °C.", "forward at 125 °C": {"log10_per_second": {"HSE06": -8.0, "HISS": -8.4, "r²SCAN": -7.4}, "spread_in_decades": 1.0, "rate_over_that_with_D_for_every_moving_H": 1.0}, "forward at 400 °C": {"log10_per_second": {"HSE06": 0.8, "HISS": 0.5, "r²SCAN": 1.1}, "spread_in_decades": 0.6, "rate_over_that_with_D_for_every_moving_H": 1.1}, "reverse at 125 °C": {"log10_per_second": {"HSE06": -23.5, "HISS": -25.8, "r²SCAN": -21.1}, "spread_in_decades": 4.7, "rate_over_that_with_D_for_every_moving_H": 3.4}, "reverse at 400 °C": {"log10_per_second": {"HSE06": -8.4, "HISS": -9.7, "r²SCAN": -7.0}, "spread_in_decades": 2.7, "rate_over_that_with_D_for_every_moving_H": 2.2}}, "electrons_in_HSE06": {"gap of monolayer MoS₂, eV": 2.12, "start": {"iao_charges": {"H211": -0.24, "Mo12": 0.45, "Mo42": 0.46, "Mo48": 0.46, "S37": -0.15}, "localised orbitals over the valence edge of monolayer MoS₂": [{"eV": 1.02, "spin": "both", "filling": 0.0, "largest_shares": {"Mo48": 0.27, "Mo12": 0.16, "H211": 0.08, "Mo42": 0.08}}]}, "top": {"iao_charges": {"H211": 0.17, "Mo12": 0.4, "Mo42": 0.36, "Mo48": 0.38, "S37": -0.06}, "localised orbitals over the valence edge of monolayer MoS₂": [{"eV": -0.63, "spin": "both", "filling": 1.0, "largest_shares": {"Mo42": 0.12, "Mo12": 0.1, "Mo48": 0.1, "S43": 0.04}}, {"eV": 1.2, "spin": "both", "filling": 0.0, "largest_shares": {"Mo12": 0.28, "Mo42": 0.18, "Mo48": 0.06}}]}, "end": {"iao_charges": {"H211": 0.42, "Mo12": 0.38, "Mo42": 0.38, "Mo48": 0.38, "S37": -0.24}, "localised orbitals over the valence edge of monolayer MoS₂": [{"eV": -0.22, "spin": "both", "filling": 1.0, "largest_shares": {"Mo12": 0.12, "Mo42": 0.11, "Mo48": 0.1, "S43": 0.05}}, {"eV": 1.68, "spin": "both", "filling": 0.0, "largest_shares": {"Mo48": 0.28, "Mo12": 0.16, "Mo42": 0.13}}]}}, "ends_in_HSE06": {"start": [{"atom": "H211", "bonds_angstrom": {"Mo42": 2.041, "Mo12": 2.049, "Mo48": 2.057}, "bond_angles_degrees": [98.7, 98.8, 99.1]}, {"atom": "Mo12", "bonds_angstrom": {"H211": 2.049, "S4": 2.367, "S13": 2.377, "S5": 2.379, "S43": 2.38, "S14": 2.383}}, {"atom": "Mo42", "bonds_angstrom": {"H211": 2.041, "S36": 2.378, "S33": 2.378, "S37": 2.379, "S43": 2.38, "S34": 2.381}}, {"atom": "Mo48", "bonds_angstrom": {"H211": 2.057, "S16": 2.371, "S43": 2.371, "S15": 2.373, "S46": 2.375, "S47": 2.383}}, {"atom": "S37", "bonds_angstrom": {"Mo42": 2.379, "Mo45": 2.384, "Mo35": 2.409}, "bond_angles_degrees": [82.5, 83.3, 83.8]}], "end": [{"atom": "H211", "bonds_angstrom": {"O197": 0.962}}, {"atom": "Mo12", "bonds_angstrom": {"S43": 2.355, "S4": 2.361, "S13": 2.377, "S5": 2.378, "S14": 2.381}}, {"atom": "Mo42", "bonds_angstrom": {"S43": 2.354, "S33": 2.375, "S36": 2.379, "S37": 2.38, "S34": 2.381}}, {"atom": "Mo48", "bonds_angstrom": {"S43": 2.347, "S16": 2.367, "S46": 2.373, "S15": 2.373, "S47": 2.382}}, {"atom": "S37", "bonds_angstrom": {"Mo45": 2.379, "Mo42": 2.38, "Mo35": 2.422}, "bond_angles_degrees": [82.9, 83.1, 84.0]}]}, "near_atoms_in_HSE06_angstrom": {"start": {"H211": [2.22, 0.26, 1.41], "S37": [-0.88, 0.25, 0.84], "Mo42": [0.68, -0.65, 2.39], "S34": [0.68, -2.45, 0.84], "O197": [-1.46, -0.22, -2.7], "S47": [0.68, 2.96, 0.84], "Mo45": [-0.9, 2.07, 2.38], "Mo35": [-2.51, -0.68, 2.34], "S22": [-2.52, -2.5, 0.8], "Mo48": [2.23, 2.06, 2.41], "S36": [-0.93, 0.22, 3.91], "Al53": [-2.22, 1.2, -3.2], "Al81": [-0.69, -1.36, -3.78], "S40": [-2.5, 2.98, 0.83], "Mo32": [-0.93, -3.4, 2.35], "S25": [-4.1, 0.24, 0.8], "Mo12": [3.79, -0.64, 2.37], "S43": [2.24, 0.25, 3.95], "S5": [3.8, -2.45, 0.83], "Mo41": [2.24, -3.37, 2.38], "S33": [0.64, -2.47, 3.92], "O110": [-1.87, -2.79, -3.32], "S16": [3.77, 2.96, 0.85], "S14": [5.35, 0.25, 0.81], "H205": [0.5, 0.15, 6.05], "Mo26": [5.36, 2.06, 2.35]}, "top, those over 0.1 Å from the start": {"H211": [0.0, 0.0, 0.0], "S37": [-1.11, 0.39, 0.71], "Mo42": [0.56, -0.58, 2.33], "S34": [0.55, -2.4, 0.79], "S47": [0.57, 3.02, 0.79], "Mo45": [-1.03, 2.16, 2.31], "Mo35": [-2.67, -0.66, 2.27], "S22": [-2.68, -2.49, 0.75], "Mo48": [2.08, 2.1, 2.38], "S36": [-1.07, 0.28, 3.81], "S40": [-2.65, 3.07, 0.79], "Mo32": [-1.08, -3.35, 2.31], "S25": [-4.27, 0.29, 0.76], "Mo12": [3.64, -0.59, 2.34], "S43": [2.09, 0.29, 3.88], "S5": [3.65, -2.39, 0.8], "Mo41": [2.1, -3.32, 2.34], "S33": [0.5, -2.39, 3.86], "S16": [3.63, 2.99, 0.82], "S14": [5.19, 0.3, 0.79], "H205": [0.59, 0.06, 6.04], "Mo26": [5.23, 2.11, 2.33]}, "end, those over 0.1 Å from the start": {"H211": [-1.72, -0.67, -1.91], "S37": [-0.94, 0.36, 0.85], "Mo42": [0.62, -0.54, 2.42], "S34": [0.62, -2.33, 0.84], "S47": [0.61, 3.04, 0.85], "Mo45": [-0.98, 2.17, 2.39], "Mo35": [-2.59, -0.57, 2.36], "S22": [-2.59, -2.39, 0.81], "Mo48": [2.15, 2.14, 2.43], "S36": [-1.01, 0.33, 3.92], "Al53": [-2.3, 1.29, -3.23], "Al81": [-0.62, -1.42, -3.94], "S40": [-2.57, 3.09, 0.83], "Mo32": [-1.01, -3.3, 2.36], "S25": [-4.18, 0.34, 0.81], "Mo12": [3.7, -0.53, 2.4], "S43": [2.16, 0.35, 3.95], "S5": [3.7, -2.33, 0.84], "Mo41": [2.16, -3.27, 2.39], "S33": [0.56, -2.37, 3.93], "S16": [3.68, 3.04, 0.86], "S14": [5.25, 0.36, 0.83], "Mo26": [5.28, 2.16, 2.37]}}, "other_routes_in_r²SCAN": ["Its top lies 0.08 eV over the given one's.", "Its top lies 0.08 eV over the given one's."], "run_times": ["r²SCAN relaxation in our DFT code (210 atoms): 71 s on 16 vCPUs (AMD EPYC).", "r²SCAN single point with a search for lower states in our DFT code, 4 runs (210 atoms): 210 to 343 s each on 16 vCPUs (AMD EPYC).", "sketches of the reaction's routes from a model of springs: 4 s on 2 vCPUs (AMD EPYC).", "searches for saddles and their ends with a learned potential, and not DFT (210 atoms): 29 s on one shared H100.", "r²SCAN single point in our DFT code, 4 runs (210 atoms): 34 to 91 s each on 16 vCPUs (AMD EPYC, Intel Xeon, Intel Xeon 6975P-C).", "r²SCAN relaxation of a reaction's end in our DFT code, 8 runs (210 atoms): 78 to 855 s each on 16 vCPUs (AMD EPYC, Intel Xeon, Intel Xeon 6975P-C, Intel Xeon Platinum 8488C).", "r²SCAN elastic band in our DFT code, 3 runs (210 atoms): 653 to 827 s each on 16 vCPUs (AMD EPYC, Intel Xeon, Intel Xeon 6975P-C).", "HSE06 relaxation in our DFT code (210 atoms): 489 s on 16 vCPUs (AMD EPYC).", "HSE06 single point with a search for lower states in our DFT code (210 atoms): 40 s on one H200.", "HSE06 relaxation of a reaction's end in our DFT code, 2 runs (210 atoms): 326 to 406 s each on 16 vCPUs (AMD EPYC, Intel Xeon).", "HSE06 elastic band in our DFT code (210 atoms): 6,113 s on 16 vCPUs (Intel Xeon).", "HSE06 single point with a search for lower states in our DFT code, 3 runs (210 atoms): 37 to 41 s each on one H100.", "HISS single point with a search for lower states in our DFT code, 3 runs (210 atoms): 59 to 107 s each on one H100.", "HISS single point with a search for lower states in our DFT code (210 atoms): 93 s on one H200.", "r²SCAN displacements of hydrogen in our DFT code, 3 runs (210 atoms): 112 to 177 s each on 16 vCPUs (AMD EPYC)."]}